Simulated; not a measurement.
{"formula": "HgInVCl6", "space_group": "C2", "property": "Bader charges", "method": {"name": "r²SCAN+U+rVV10 (U = 1 eV on V), with Bader's analysis of the density", "program": "our DFT code", "known_error": "In our tests on over 100 crystals, our DFT code's and VASP's mean charges of an element differed by 0.01 e in the median, and by about 0.3 e at most, in perchlorates, where our DFT code's match a calculation with all the electrons."}, "notes": ["A Bader charge is not an oxidation state: in a salt it's usually smaller, and in an alloy it also counts how the atoms share the space.", "Our own script averages the atoms' charges, and gives any maximum of the density on a bond between two like atoms of a non-metal or metalloid to those atoms.", "The values leave out spin–orbit coupling.", "The remaining notes are on the crystal's structure and ground state.", "In our tests on five chlorides and bromides, the gap in r²SCAN with a U was up to 1.5 eV too narrow.", "r²SCAN+U+rVV10 can choose the wrong magnetic order, or give one to a crystal that really has none.", "With a U, an order of the d orbitals can distort a crystal far more than it really does."], "caution": "The crystal's structure or ground state is in some doubt; see the notes after the results.", "structure": {"cell": {"a": 6.295, "b": 10.856, "c": 8.347, "beta": 90.68}, "sites": [["Hg", "2a", 0, 0, 0], ["In", "2b", 0, 0.3317, 0.5], ["V", "2b", 0, 0.6671, 0.5], ["Cl", "4c", 0.1368, 0.5065, 0.6708], ["Cl", "4c", 0.1685, 0.8145, 0.6692], ["Cl", "4c", 0.1906, 0.1729, 0.6672]], "relaxed_in": "r²SCAN+U+rVV10 (U = 1 eV on V)", "starting_structure": "a calculated one from the Alexandria database"}, "values": {"mean_charges_e": {"Hg": 0.06, "In": 1.74, "V": 1.78, "Cl": -0.6}, "mean_basin_volumes_Å3": {"Hg": 45.2, "In": 13.5, "V": 9.3, "Cl": 29.8}}, "ground_state": {"method": "r²SCAN+U+rVV10", "program": "our DFT code", "energy_above_hull_meV_per_atom": 116, "magnetic_order": "antiferromagnetic", "kind_of_order_is_decided_in_this_method": false}, "notes_on_the_results": {"notes": ["The basins leave out 13% of the cell, where the density is under 0.001 electrons per bohr³.", "The remaining notes are on the crystal's structure and ground state.", "The crystal's relaxation began in space group P312 with 9 atoms in the primitive cell, and didn't keep that symmetry.", "The magnetic order is undecided, since the lowest states are too close to rank with confidence.", "The gap depends on the order: in r²SCAN+U+rVV10 and on the same k-points, another state, with a net moment of 2.0 μB per formula unit, has a gap that is 0.11 eV narrower."]}, "run_times": {"this_property": ["Our DFT code, r²SCAN+U+rVV10 single point with Bader charges (18 atoms, 90 k-points, spin-polarised): 3.3 min on 16 vCPUs (Intel Xeon)."]}}